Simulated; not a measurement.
{"fragment": "Ru(CH3NC(CH3)NCH2)(Me-amd)", "formula": "RuC8H17N4", "abbreviations": {"Me-amd": "N,N'-dimethylacetamidinate, C4H9N2"}, "face": "Ru(10-11)", "about": "Part of a network of reactions for the thermal atomic layer deposition of Ru on itself. The slab was cut from the crystal at rev-vdW-DF2's lattice (a = 2.711, c = 4.276 Å), and is 6.5 Å thick, with its lowest 50% of atoms held. In rev-vdW-DF2 its surface energy is 10% above that of the lowest face that was tried, (0001). In rev-vdW-DF2's tests of this slab with Cl, CO and an adatom, a finer k-mesh than the energies' moved an energy of adsorption by up to 0.02 eV (1.0%), a wider cell (where the site was the same) by 0.008 eV (0.4%), and more held layers by 0.09 eV (4.8%), where the percentages are of those energies' mean size.", "method": "Plane-wave PAW DFT. rev-vdW-DF2 made the structures and vibrations, from starts that learned potentials proposed, and r²SCAN+rVV10, optB88-vdW and RPBE are single points on those structures. optB88-vdW is close kin to rev-vdW-DF2, so their agreement shows little, and RPBE has no dispersion, so it binds large fragments too weakly. A star marks what is adsorbed. Each fragment is alone in its cell on a clean face, where a film that grows is crowded and rough. Energies are electronic, with no zero-point energy unless they say so. The slab is Ru96, with its lowest 48 atoms held, in a cell of 1.59 nm² by 22.5 Å, with a dipole correction. Its k-mesh is 2×2 shifted for structures and 2×2 shifted for energies, which are extrapolated from a Gaussian smearing of 0.2 eV. Each energy had a search for lower electronic states. rev-vdW-DF2's also tested for a magnet, and the other methods have spin only where it found one. Free molecules and solids were relaxed in rev-vdW-DF2 too, in cells and meshes of their own, and each method has one cutoff for them and the slab. Atoms count as bonded within 1.22 times the sum of their covalent radii plus 0.1 Å, and hollows of different stacking aren't told apart. Wavenumbers are with the slab held still, so by the reduced mass the stretch of a bond to one of its atoms is too low, by up to about half where that atom is much the lighter.", "search": "The learned potential PET-MAD relaxed 112 starts, which were made by docking it at random sites. It then tried 96 changes to the lowest. Another learned potential relaxed 144 more starts. DFT relaxed 4 of the proposed structures.", "known_errors": ["Against 9 binding energies of H, O and small molecules on Ru, Rh and Ir, derived from measurements, the mean absolute error was 0.33 eV (29% of the mean size) in rev-vdW-DF2, 0.49 (43%) in r²SCAN+rVV10, 0.33 (29%) in optB88-vdW and 0.29 (25%) in RPBE. In rev-vdW-DF2, all of them were too strong. RPBE's error is mostly that of NH₃ and two alkanes, which it binds too weakly or not at all. In rev-vdW-DF2, 7 differences between them of over 0.2 eV (0.61 on average) were 25% off, and 100% had the right sign. So rev-vdW-DF2 missed our pass mark (0.2 eV and 25%, with differences under 50% off and 85% right in sign). Trends between faces are barely tested. No measured case had a halogen, a precursor or a large ligand, or was on Mo or a compound.", "In all 26 whole reactions that were checked against tabulated enthalpies (of metal halides, carbonyls and RuO₄), all four methods put the way from the gaseous precursor to the film too far uphill, by a mean 1.6 to 1.9 eV a molecule (47% to 57% of the mean size). Their spread doesn't show this error, and how it's shared among the steps is unknown.", "A random 75 early fragments were searched again, about three times as hard and from another seed. In rev-vdW-DF2 that found a state over 0.1 eV lower (3% of a mean formation energy) in 6 of them, by at most 0.8 eV. The larger ones among them had had about 50 to 65 starts on PET-MAD, where later ones have 112."], "first_starts_that_became_something_else_on_PET-MAD": {"Ru(Me-amd)* + CH3NC(CH3)NCH2*": 1, "RuH(CH3NC(CH3)NC)(Me-amd)* + H*": 1, "Ru(CH3NC(CH3)NCH)(Me-amd)* + H*": 1, "RuH(CH3NC(CH3)NCH2)2*": 1}, "formation_energy_eV": {"reaction": "Ru(solid) + 8 CH4(g) + 4 NH3(g) → Ru(CH3NC(CH3)NCH2)(Me-amd)* + 13.5 H2(g)", "rev-vdW-DF2": 5.43, "r²SCAN+rVV10": 6.18, "optB88-vdW": 5.4, "RPBE": 10.66, "range": "5.26 eV, 76% of their mean size (0.78 eV without RPBE)", "signs": "agree"}, "in_rev-vdW-DF2": {"bonded": "Ru to 4 Ru; C to 1 Ru (×3); N to 1 Ru (×4)", "bonds_to_the_slab_Å": {"Ru1–Ru(s)": [2.58, 2.64, 2.78, 2.84], "C2–Ru(s)": [2.21], "N5–Ru(s)": [2.1], "C6–Ru(s)": [2.13], "N11–Ru(s)": [2.11], "N20–Ru(s)": [2.03], "C21–Ru(s)": [2.23], "N26–Ru(s)": [2.03]}, "own_bonds_Å": {"Ru1–N5": 2.12, "C2–N5": 1.44, "N5–C6": 1.46, "C6–C7": 1.51, "Ru1–N11": 2.07, "C6–N11": 1.47, "N11–C12": 1.46, "Ru1–N20": 2.07, "C16–N20": 1.46, "N20–C21": 1.48, "C21–C22": 1.51, "Ru1–N26": 2.08, "C21–N26": 1.48, "N26–C27": 1.46}, "bader_charge_e": -0.91, "bader_charges_e": {"Ru1": 0.71, "C2": 0.13, "N5": -1.0, "C6": 0.45, "C7": 0.02, "N11": -0.98, "C12": 0.32, "C16": 0.32, "N20": -0.96, "C21": 0.42, "C22": 0.01, "N26": -0.96, "C27": 0.32}, "work_function_eV": {"clean": 5.2, "with_it": 3.92}, "d_band_centre_of_the_bonded_atoms_when_clean_eV": -1.38, "largest_move_of_a_slab_atom_Å": 0.14, "wavenumbers_cm-1": "98 101 105 118 147 150 163 182 189 210 226 230 251 258 266 275 286 313 317 325 339 344 356 365 371 413 415 457 500 524 529 561 566 607 631 726 730 804 829 940 1003 1004 1015 1031 1067 1071 1074 1076 1079 1112 1118 1124 1132 1133 1153 1190 1201 1339 1341 1367 1376 1379 1382 1404 1405 1406 1410 1419 1420 1425 1431 1440 1442 2847 2881 2885 2888 2891 2897 2929 2937 2952 2953 2996 3003 3010 3012 3021 3027 3039", "poses_and_their_eV_above_it_on_the_structures_mesh": [["Ru to 4 Ru; C to 1 Ru (×3); N to 1 Ru (×4)", 0.0], ["Ru to 4 Ru; C to 2 Ru; N to 1 Ru (×4); C to 1 Ru (×2)", 0.18], ["Ru to 3 Ru; C to 1 Ru (×3); N to 1 Ru (×4)", 0.37], ["Ru to 4 Ru; N to 1 Ru (×4); C to 1 Ru (×2)", 0.43]], "structure_Å": "Ru1 0.00 0.00 1.79; C2 0.26 -3.37 1.88; H3 -0.82 -3.44 2.09; H4 0.83 -3.98 2.61; N5 0.68 -2.00 1.78; C6 2.10 -1.69 1.94; C7 2.81 -2.33 3.11; H8 2.86 -3.42 2.99; H9 2.30 -2.10 4.07; H10 3.85 -1.98 3.17; N11 2.06 -0.23 1.88; C12 2.92 0.52 2.79; H13 3.99 0.27 2.63; H14 2.81 1.60 2.59; H15 2.66 0.31 3.85; C16 -2.92 -0.40 2.94; H17 -2.69 -0.10 3.97; H18 -3.98 -0.17 2.72; H19 -2.78 -1.49 2.83; N20 -2.05 0.28 1.99; C21 -2.05 1.76 1.92; C22 -2.92 2.49 2.91; H23 -3.97 2.22 2.75; H24 -2.65 2.26 3.96; H25 -2.84 3.58 2.76; N26 -0.58 1.99 2.00; C27 -0.07 2.94 2.98; H28 -0.49 3.95 2.79; H29 1.02 3.01 2.87; H30 -0.32 2.63 4.01; Ru(s) 2.03 0.23 -0.18; Ru(s) 0.26 -1.84 -0.27; Ru(s) 0.02 1.99 0.06; Ru(s) -1.87 -0.27 0.04; Ru(s) 1.08 -4.35 0.07; Ru(s) 2.89 -2.27 0.04; Ru(s) -2.60 2.26 -0.18"}, "run_times": ["a search for a fragment's poses with the learned potential PET-MAD (126 atoms): 1,578 s on 16 vCPUs (Intel Xeon).", "relaxations with a learned potential, and not DFT (126 atoms): 31 s on one shared H100.", "rev-vdW-DF2 relaxation of a slab, 5 runs (96 to 126 atoms): 107 to 840 s each on 16 vCPUs (AMD EPYC, Intel Xeon).", "rev-vdW-DF2 single point on a slab, with a search for lower electronic states, 3 runs (96 to 126 atoms): 80 to 1,117 s each on 16 vCPUs (Intel Xeon).", "r²SCAN+rVV10 single point on a slab, with a search for lower electronic states, 2 runs (96 to 126 atoms): 357 to 989 s each on 16 vCPUs (Intel Xeon).", "optB88-vdW single point on a slab, with a search for lower electronic states, 2 runs (96 to 126 atoms): 49 to 69 s each on 16 vCPUs (AMD EPYC).", "RPBE single point on a slab, with a search for lower electronic states, 2 runs (96 to 126 atoms): 43 to 49 s each on 16 vCPUs (AMD EPYC).", "rev-vdW-DF2 force constants of an adsorbate by finite differences in the DFT code, 5 runs (126 atoms): 1,066 to 4,084 s each on 16 vCPUs (AMD EPYC, Intel Xeon)."]}